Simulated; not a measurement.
{"formula": "Cs3P7", "space_group": "P4_1", "property": "electric field gradients and quadrupole couplings", "method": {"name": "r²SCAN+rVV10", "program": "dft", "known_error": "In our tests on 74 crystals, 83 quadrupole couplings of various elements lay typically 10% from the measured ones, and within 25% four times in five, though small ones can be far off."}, "notes": ["The gradients are for atoms at rest. Vzz is the tensor's principal value of largest size. A coupling is the size of eQVzz/h, for the isotope's tabulated quadrupole moment Q (Stone, IAEA, INDC(NDS)-0833, 2021). A site's number counts its element's sites in the structure's order.", "The remaining notes are on the crystal's structure and ground state.", "The gap in r²SCAN+rVV10 is typically 20 to 30% too narrow, by our tests."], "caution": "Some of these results are doubtful; see the notes after them.", "structure": {"cell": {"a": 9.015, "c": 16.658}, "sites": [["Cs", "4a", 0.0225, 0.1627, 0.006], ["Cs", "4a", 0.2579, 0.3832, 0.5], ["Cs", "4a", 0.2674, 0.5827, 0.9116], ["P", "4a", 0.0019, 0.3427, 0.7966], ["P", "4a", 0.0093, 0.7128, 0.1615], ["P", "4a", 0.0284, 0.3544, 0.1915], ["P", "4a", 0.0974, 0.4434, 0.3072], ["P", "4a", 0.1108, 0.5236, 0.1085], ["P", "4a", 0.2064, 0.3743, 0.7179], ["P", "4a", 0.2104, 0.6039, 0.6889]], "relaxed_in": "r²SCAN+rVV10", "starting_structure": "a calculated one from the Materials Project"}, "values": {"sites": {"Cs1": {"Vzz_1e21_V_per_m2": 4.76, "asymmetry": 0.41, "Vzz_axis": "at 85° to its shortest bond (to P)", "isotope": "133Cs", "quadrupole_coupling_size_MHz": 0.395, "highest_NQR_line_MHz": 0.083}, "Cs2": {"Vzz_1e21_V_per_m2": 7.28, "asymmetry": 0.62, "Vzz_axis": "at 80° to its shortest bond (to P)", "isotope": "133Cs", "quadrupole_coupling_size_MHz": 0.604, "highest_NQR_line_MHz": 0.124}, "Cs3": {"Vzz_1e21_V_per_m2": 5.21, "asymmetry": 0.23, "Vzz_axis": "at right angles to c", "isotope": "133Cs", "quadrupole_coupling_size_MHz": 0.432, "highest_NQR_line_MHz": 0.092}, "P1": {"Vzz_1e21_V_per_m2": -7.45, "asymmetry": 0.79}, "P2": {"Vzz_1e21_V_per_m2": -7.37, "asymmetry": 0.86}, "P3": {"Vzz_1e21_V_per_m2": -9.56, "asymmetry": 0.03}, "P4": {"Vzz_1e21_V_per_m2": 9.91, "asymmetry": 0.83}, "P5": {"Vzz_1e21_V_per_m2": 9.72, "asymmetry": 0.87}, "P6": {"Vzz_1e21_V_per_m2": -7.47, "asymmetry": 0.76}, "P7": {"Vzz_1e21_V_per_m2": 9.99, "asymmetry": 0.85}}}, "ground_state": {"method": "r²SCAN+rVV10", "program": "dft", "energy_above_hull_meV_per_atom": 0, "magnetic_order": "none"}, "notes_on_the_results": {"notes": ["Where the asymmetry is near 1, Vzz's sign and axis say little."]}, "run_times": {"this_property": ["r²SCAN+rVV10 single point with electric field gradients (40 atoms, 36 k-points): 32 s on 16 vCPUs (AMD EPYC)."]}}